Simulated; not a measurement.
{"formula": "Sc8InGa2", "space_group": "Immm", "property": "plasma frequency and Fermi velocity", "method": {"name": "r²SCAN", "program": "The DFT code and BoltzTraP2 26.3.1", "known_error": "In our tests on 28 metals, its plasma frequencies missed the measured ones by 13% in the median and were mostly too high, most of all in the magnets Fe and FeSn, at 1.7 and 2.6 times the measured."}, "notes": ["BoltzTraP2 interpolated the bands from 1305 irreducible k-points. The sums over the Fermi surface are at 300 K, without spin–orbit coupling. The plasma frequency is Drude's, unscreened. All electrons are taken to have one mean free path λ, which isn't calculated. Correlations that make electrons heavier are left out.", "These are the figures of the magnetic order that is given, and can change much with that order.", "The remaining notes are on the crystal's structure and ground state.", "r²SCAN can give a metal moments that are too large, or that the real one lacks, and can choose the wrong order."], "values": {"plasma_frequency_eV": 1.18, "rms_fermi_velocity_1e5_m_per_s": 1.46, "resistivity_times_mean_free_path_1e-16_ohm_m2": 58.1, "lowest_plasma_frequency_eV": 0.89, "highest_plasma_frequency_eV": 1.34, "resistivity_times_mean_free_path_along_best_axis_1e-16_ohm_m2": 46.0, "resistivity_times_mean_free_path_along_worst_axis_1e-16_ohm_m2": 104}, "structure": {"cell": {"a": 4.603, "b": 7.57, "c": 13.991}, "sites": [["Sc", "4g", 0, 0.3012, 0], ["Sc", "4i", 0, 0, 0.1506], ["Sc", "8l", 0, 0.2141, 0.342], ["In", "2b", 0, 0.5, 0.5], ["Ga", "4j", 0.5, 0, 0.3062]], "relaxed_in": "r²SCAN", "starting_structure": "a calculated one from the Alexandria database"}, "ground_state": {"method": "r²SCAN", "program": "dft", "energy_above_hull_meV_per_atom": 82, "magnetic_order": "antiferromagnetic"}, "notes_on_the_results": {"notes": ["The plasma frequency is 1.34 eV along b, 1.27 along a and 0.89 along c, with a root mean square of 1.18. On their own k-mesh, these sums have 0.55 states per eV and atom at the Fermi level.", "The resistivity times λ is 46.0 × 10⁻¹⁶ Ω m² along a, 49.3 along b and 104 along c, with a harmonic mean of 58.1."]}, "run_times": {"this_property": ["r²SCAN single point with band energies, 11 runs (22 atoms, 216 k-points, spin-polarised): from 63 s (bands at 40 k-points) to 2.8 min (bands at 435 k-points) on 16 vCPUs (AMD EPYC), summing to 23 min.", "BoltzTraP2, band interpolation and Boltzmann transport, 5 runs (22 atoms): from 3 s (26 bands, 40 irreducible k-points) to 15 s (28 bands, 1,305 irreducible k-points) on 4 vCPUs, summing to 34 s.", "Together these used 6.2 vCPU-hours."]}}